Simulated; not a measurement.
{"formula": "K2B6H6", "space_group": "Fm-3m", "property": "electric field gradients and quadrupole couplings", "method": {"name": "r²SCAN", "program": "dft", "known_error": "In our tests on 74 crystals, 83 quadrupole couplings of various elements lay typically 10% from the measured ones, and within 25% four times in five, though small ones can be far off."}, "notes": ["The gradients are for atoms at rest. Vzz is the tensor's principal value of largest size. A coupling is the size of eQVzz/h, for the isotope's tabulated quadrupole moment Q (Stone, IAEA, INDC(NDS)-0833, 2021).", "Our tests had no ²H.", "The remaining notes are on the crystal's structure and ground state.", "The gap in r²SCAN is typically 20 to 30% too narrow, by our tests."], "values": {"sites": {"K": {"Vzz_1e21_V_per_m2": 0.0}, "B": {"Vzz_1e21_V_per_m2": -0.55, "asymmetry": 0.0, "Vzz_axis": "along ⟨100⟩ (towards a neighbouring H)", "isotope": "11B", "quadrupole_coupling_size_MHz": 0.542, "highest_NQR_line_MHz": 0.271}, "H": {"Vzz_1e21_V_per_m2": 1.94, "asymmetry": 0.0, "isotope": "2H", "quadrupole_coupling_size_MHz": 0.134, "highest_NQR_line_MHz": 0.1}}}, "structure": {"cell": {"a": 8.782}, "sites": [["K", "8c", 0.25, 0.25, 0.25], ["B", "24e", 0.1387, 0, 0], ["H", "24e", 0.2755, 0, 0]], "relaxed_in": "r²SCAN", "starting_structure": "a measured one from the Crystallography Open Database"}, "ground_state": {"method": "r²SCAN", "program": "dft", "energy_above_hull_meV_per_atom": 33, "magnetic_order": "none"}, "notes_on_the_results": {"notes": ["Among the atoms of B, Vzz lies along 3 different directions.", "By Löwdin's projections, B's p orbital along the axis of Vzz holds 0.96 electrons, and the two across it 0.81 each on average. These counts move charge from anions to cations, so they compare only between sites with like neighbours, and to about 0.03 electron. In our tests an imbalance of under 0.2 electron followed the gradient poorly."]}, "run_times": {"this_property": ["r²SCAN single point with electric field gradients (14 atoms, 6×6×6 k-mesh): 3 s on 4 vCPUs (AMD EPYC).", "r²SCAN single point (14 atoms, 6×6×6 k-mesh): 4 s on 4 vCPUs (AMD EPYC).", "Together these used 28 vCPU-seconds."]}}